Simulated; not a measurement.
{"formula": "Ge2Sb2Te5", "space_group": "P-3m1", "property": "refractive index and optical absorption", "method": {"name": "r²SCAN with spin–orbit coupling, by independent particles, with the shift that would give HSE06's gap without the coupling, and without excitons, local fields or phonons", "program": "dft"}, "notes": ["Optical spectrum by independent particles, in the DFT code with r²SCAN and spin–orbit coupling, on the structure that r²SCAN+rVV10 relaxed, without excitons, local fields or phonons. Each transition is smeared by 0.1 eV, which limits how well an onset is placed.", "The remaining notes are on the crystal's structure and ground state.", "A crystal with this formula and space group has been made, but this one began from another, predicted structure, and needn't have the same arrangement of atoms.", "Without spin–orbit coupling, a narrow gap in r²SCAN+rVV10 of a compound of Sb, Te, Hg or Tl can be too wide as well as too narrow.", "With spin–orbit coupling a gap in r²SCAN+rVV10 is usually too narrow, so it needn't be nearer the real one than the gap without."], "caution": "Some of these results are doubtful; see the notes after them.", "structure": {"cell": {"a": 4.245, "c": 17.226}, "sites": [["Ge", "2d", "1/3", "2/3", 0.0992], ["Sb", "2c", 0, 0, 0.3133], ["Te", "1a", 0, 0, 0], ["Te", "2d", "1/3", "2/3", 0.4125], ["Te", "2d", "1/3", "2/3", 0.8039]], "relaxed_in": "r²SCAN+rVV10", "starting_structure": "a calculated one from the Materials Project"}, "values": {"refractive_index_at_589_nm": null, "onset_of_direct_absorption_at_1_per_μm_eV": null}, "ground_state": {"method": "r²SCAN+rVV10", "program": "dft", "energy_above_hull_meV_per_atom": 17, "magnetic_order": "none"}, "notes_on_the_results": {"notes": ["Since the unshifted direct gap with the coupling is so narrow, none of the figures in these notes is given as a value.", "Every transition is moved up by 0.25 eV, which without the coupling would make the least direct gap 0.57 eV, as in HSE06. The coupling narrows r²SCAN's least direct gap by 0.27 eV, to 0.05 eV, which the shift makes 0.30 eV. It narrows r²SCAN's band gap by 0.26 eV, and the same change turns the 0.53 eV in HSE06 into 0.27 eV.", "Averaged over polarisations, absorption reaches 1 per μm (10⁴ cm⁻¹) at 0.30 eV, which is 0.03 eV above the band gap of 0.27 eV, and 10 per μm at 0.95 eV. At 589 nm (2.10 eV) it is 133 per μm.", "Some polarisation reaches 1 per μm at 0.30 eV, and at 0.75 eV all of them do, a spread of 0.45 eV. By axis, it is first reached at 0.30 eV across c and 0.75 eV along c.", "Up to 7 eV, the mean ε₂ has a peak of 83 at 1.6 eV.", "With the ions held, the mean permittivity is 60.64 in the static limit, for a long-wave index of 7.79 and a birefringence of 2.010. At 589 nm the mean refractive index is 4.73 (4.62 across c and 4.94 along c), with a birefringence of 0.318. That photon's energy lies above the direct gap, so the index there is the real part of a complex one, and can change fast with the wavelength. The mean index doesn't rise from 656 nm to 486, where it is 5.81 and 3.16, so it has no Abbe number.", "Sunlight (AM1.5G) offers 69.0 mA/cm² above the band gap of 0.27 eV, of which a film 500 nm thick on a mirror, with no reflection at its front, absorbs 68.6. With only the radiative loss of a perfect absorber with that gap, the film's efficiency would be 3.8%.", "Without the coupling, by the same functional and shift, absorption would reach 1 per μm at 0.57 eV, which is 0.04 eV above its band gap of 0.53 eV; the spread between polarisations would be 0.27 eV; at 589 nm the absorption would be 134 per μm and the index 4.92; the film's efficiency would be 15.6%.", "Local fields would lower the index and the absorption most for light polarised perpendicular to its layers. The shift exceeds the unshifted direct gap with the coupling, so the strength of the absorption near the edge is uncertain. With the coupling the unshifted direct gap is under 0.15 eV. In this sum one k-point at so narrow a gap stands for its whole cell of the mesh, or is missed, so the absorption near the edge and the permittivity can be out several times over."], "on_the_method": {"known_error": "Our tests don't cover a spectrum that fails its checks."}}, "run_times": {"this_property": ["r²SCAN single point, 2 runs (9 atoms): 5 s (36 k-points) and 15 s (225 k-points) on 4 vCPUs (AMD EPYC).", "r²SCAN single point with band energies (9 atoms, 144 k-points, bands at 95 k-points): 11 s on 16 vCPUs (AMD EPYC).", "r²SCAN single point with band energies, 4 runs (9 atoms, 144 k-points): from 14 s (bands at 15 k-points) to 27 s (bands at 60 k-points) on 4 vCPUs (AMD EPYC), summing to 70 s.", "HSE06 single point with band energies (9 atoms, 98 k-points, bands at 6 k-points): 2.3 min on 16 vCPUs (AMD EPYC).", "r²SCAN+SOC single point with band energies (9 atoms, 98 k-points, with a search for the band edges over many further k-points): 3.2 min on 16 vCPUs (AMD EPYC).", "r²SCAN+SOC ground state and band symmetries (9 atoms, 72 k-points): 35 s on 16 vCPUs (AMD EPYC).", "r²SCAN+SOC single point with independent-particle optics (9 atoms, 162 k-points, 4,374-point k-mesh for the optics, 96 empty bands): 18 min on 32 vCPUs (AMD EPYC).", "r²SCAN single point with independent-particle optics (9 atoms, 162 k-points, 4,374-point k-mesh for the optics, 48 empty bands): 1.9 min on 16 vCPUs (AMD EPYC).", "r²SCAN single point with independent-particle optics (9 atoms, 144 k-points, 48 empty bands): 2.9 min on 4 vCPUs (AMD EPYC).", "Together these used 12 vCPU-hours."]}}